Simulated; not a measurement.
{"formula": "CuZnSe2", "space_group": "Cm", "property": "relaxed structure and formation energy", "method": {"name": "r²SCAN", "program": "dft", "known_error": "On compounds other than oxides and halides in our tests, it missed measured formation enthalpies by 0.06 eV per atom and volumes by 1.6% on average. Its competing phases and elements may have used any of our builds. Put on one zero, their energies agreed within 0.13 meV per atom in nine of ten, but about one magnetic run in fifty ended in another state."}, "notes": ["A learned potential took the relaxation's first steps, and DFT finished it. No distortion of lower symmetry was looked for, except any that an order of spins or orbitals brings, so the crystal may be unstable against one.", "The hull is built from a list of measured and predicted phases of these elements, in the same method. Most of those were relaxed by a learned potential and then loosely by DFT, which in a few left the potential's cell as it was.", "In our tests the cohesive energies of 22 transition metals missed by 0.4 eV per atom on average, and a compound carries its elements' errors in proportion.", "The states at the Fermi level are averaged over about 0.1 eV.", "A label such as Cu1 counts that element's sites, in the structure's order.", "The formation energy is relative to fcc Cu, hcp Zn and trigonal Se."], "caution": "Some of these results are doubtful; see the notes after them.", "values": {"formation_energy_eV_per_atom": -0.479, "energy_above_hull_meV_per_atom": 48, "cohesive_energy_eV_per_atom": 3.08, "band_gap_eV": 0.0, "states_at_fermi_level_per_eV_per_atom": 0.52, "unenhanced_sommerfeld_coefficient_mJ_per_K2_per_mol_of_atoms": 1.23, "density_g_per_cm3": 5.56, "volume_Å3_per_atom": 21.41, "magnetic_order": "none", "dimensions_of_bonding": 3, "is_polar": true, "nearest_neighbours_Å": {"Cu–Se": 2.36, "Zn–Se": 2.43}, "neighbours": {"Cu1 and Cu2": "4 Se at 2.36 to 2.40 Å [CuSe₄ tetrahedron]", "Zn1 and Zn2": "4 Se at 2.43 to 2.45 Å [ZnSe₄ tetrahedron]", "Se1 and Se3": "2 Cu at 2.37 to 2.39 Å and 2 Zn at 2.43 to 2.45 Å", "Se2": "3 Cu (1 at 2.36 and 2 at 2.37 Å) and 1 Zn at 2.44 Å", "Se4": "1 Cu at 2.40 Å and 3 Zn (2 at 2.43 and 1 at 2.44 Å)"}, "shortest_distances_of_other_pairs_Å": {"Cu–Cu": 3.87, "Cu–Zn": 3.88, "Zn–Zn": 3.92}, "lowest_mixture_of_other_formulas": [{"formula": "CuSe", "space_group": "P-3m1", "share_of_atoms": 0.5, "formation_energy_eV_per_atom": -0.203, "structure_is_from": "our own calculations"}, {"formula": "ZnSe", "space_group": "F-43m", "share_of_atoms": 0.5, "formation_energy_eV_per_atom": -0.851, "structure_is_from": "the Materials Project"}], "energy_above_that_mixture_meV_per_atom": 48}, "structure": {"cell": {"a": 13.026, "b": 3.923, "c": 6.825, "beta": 100.82}, "sites": [["Cu", "2a", 0, 0, 0], ["Cu", "2a", 0.2532, 0, 0.7565], ["Zn", "2a", 0.5025, 0, 0.5099], ["Zn", "2a", 0.7496, 0, 0.2537], ["Se", "2a", 0.1851, 0, 0.0574], ["Se", "2a", 0.4376, 0, 0.823], ["Se", "2a", 0.6938, 0, 0.5759], ["Se", "2a", 0.9403, 0, 0.3118]], "relaxed_in": "r²SCAN", "before_relaxation": {"source": "a calculated one from the Alexandria database", "space_group": "Cm", "cell": {"a": 13.182, "b": 3.965, "c": 6.918, "beta": 100.83}, "sites": [["Cu", "2a", 0, 0, 0], ["Cu", "2a", 0.2534, 0, 0.7556], ["Zn", "2a", 0.5025, 0, 0.5095], ["Zn", "2a", 0.7496, 0, 0.2531], ["Se", "2a", 0.1849, 0, 0.0554], ["Se", "2a", 0.4378, 0, 0.8229], ["Se", "2a", 0.6942, 0, 0.5755], ["Se", "2a", 0.9405, 0, 0.3105]]}}, "notes_on_the_results": {"notes": ["Through its 4 Se, each Cu shares corners with 5 Cu (Cu–Se–Cu 110 to 113°) and 7 Zn. Through its 4 Se, each Zn shares corners with 7 Cu and 5 Zn (Zn–Se–Zn 107 to 108°).", "Another structure of this formula, one from Alexandria in space group R3m, lies 8 meV per atom below the crystal. That structure has a formation energy of −0.487 eV per atom and 21.4 Å³ per atom, and is listed with 4 atoms in its primitive cell. On its own mesh of k-points, that structure's gap is zero in r²SCAN.", "No lower state came from starting with parallel or opposed spins."]}, "run_times": {"relaxation_and_ground_state": ["The learned potential PET-MAD, first guess at the structure, which DFT may not use (8 atoms): 11 s on 4 vCPUs (AMD EPYC).", "r²SCAN single point, 7 runs (8 atoms): from 26 s (192 k-points, light settings) to 74 s (200 k-points, spin-polarised, light settings) on 4 vCPUs (Intel Xeon), summing to 5.7 min.", "r²SCAN single point, 5 runs: from 21 s (16 atoms, 96 k-points, spin-polarised, light settings) to 52 s (16 atoms, 100 k-points, spin-polarised, light settings) on 16 vCPUs (Intel Xeon), summing to 2.8 min.", "r²SCAN relaxation, 2 runs (8 atoms, 4 steps): 25 s (240 k-points) and 44 s (600 k-points) on 16 vCPUs (Intel Xeon).", "r²SCAN single point with band energies (8 atoms, 270 k-points, bands at 366 k-points): 44 s on 16 vCPUs (Intel Xeon).", "Together these used 98 vCPU-minutes."]}}